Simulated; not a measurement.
{"step": "Ru(CO)4* → Ru(CO)3* + CO*", "covered_by": "CH3CH(CH2)CH3*, 2 in the cell, or 1.9 a nm²", "abbreviations": {"CH3CH(CH2)CH3": "isobutyl, C4H9"}, "face": "RuAl(100)", "about": "Part of a network of reactions for the thermal atomic layer deposition of RuAl on itself. The slab was cut from the crystal at rev-vdW-DF2's lattice (a = 2.993 Å), and is 8.8 Å thick, with its lowest 57% of atoms held and Al outermost. In rev-vdW-DF2 it had the lowest surface energy of 8 endings of 5 low-index faces that aren't polar, each in its smallest cell, at chemical potentials midway between those of the film's equilibria with its two neighbouring solids. In rev-vdW-DF2's tests of this slab with Cl, CO and an adatom, a finer k-mesh than the energies' moved an energy of adsorption by up to 0.02 eV (0.9%), a wider cell (where the site was the same) by 0.02 eV (0.9%), and more held layers by 0.02 eV (1.2%), where the percentages are of those energies' mean size.", "method": "Plane-wave PAW DFT in our DFT code. rev-vdW-DF2 made the structures and vibrations, from starts that learned potentials proposed, and r²SCAN+rVV10, optB88-vdW and RPBE are single points on those structures. optB88-vdW is close kin to rev-vdW-DF2, so their agreement shows little. RPBE has no dispersion, so it binds large fragments too weakly, to the slab and to each other. A star marks what is adsorbed. Energies are electronic, with no zero-point energy unless they say so. PET-MAD ran with D3 dispersion. The slab is Al48Ru36, with its lowest 48 atoms held, in a cell of 1.07 nm² by 27.5 Å, with a dipole correction. Its k-mesh is 2×2 shifted for structures and 3×3 for energies, which are extrapolated from a Gaussian smearing of 0.2 eV. Each energy had a search for lower electronic states. rev-vdW-DF2's also tested for a magnet, and the other methods have spin only where it found one. In a bond or a structure the slab's atoms are marked (s) and the layer's (l), and z is from the slab's highest atom under the layer alone. Atoms count as bonded within 1.22 times the sum of their covalent radii plus 0.1 Å, and hollows of different stacking aren't told apart. Wavenumbers are with the slab held still, so by the reduced mass the stretch of a bond to one of its atoms is too low, by up to about half where that atom is much the lighter. The layer is held still too, so the stretch of a heavy atom's bond to one of its light atoms can be several times too low. The layer's copies are spectators, and whatever the equation names is added to them. Every structure has that same count, which stay whole on the slab but are arranged anew, and its energy is taken against the layer alone, as its own search arranged it, which needn't be the lowest way. What is added can squeeze the spectators into the rest of a small cell, which can cost more than on a wide face at this coverage. Only a metal atom that is added, bare or in a complex, may bond to spectators, and not if one of its ligands is their like. Any other bond to one counts as another species, and so as another step. Whether such a layer would form, or last at a process's temperature, isn't tested here. Each reactant and product is at its lowest found, in a cell of its own with the whole layer. But Ru(CO)4* was sought by landing the free molecule, so a lower form may lie behind a barrier. A path may pass through such a form, and the values still count from the given one.", "the_layer_alone_in_rev-vdW-DF2": {"copies_by_their_bonds": {"C to 1 Al": 2}}, "search": "The learned potential PET-MAD began 18 scans and 40 guesses with the bonds half made, tried tops in 64 further arrangements of the spectators, and refined the lowest. DFT tried 3 of its lowest paths, and a lower one may exist. Moves between sites, of the spectators too, are taken to be faster than the step.", "known_errors": ["Against 15 barriers of small molecules on Ru, Rh, Ir and NiAl, derived from measurements (three are those of functionals that match molecular beams, one of them RPBE), the mean absolute error was 0.41 eV (46% of the mean size) in rev-vdW-DF2, 0.50 (55%) in r²SCAN+rVV10, 0.35 (39%) in optB88-vdW and 0.16 (18%) in RPBE. On average rev-vdW-DF2 put the 7 from the gas 0.56 eV (77%) too low, the 5 splittings on the surface 0.29 eV (31%) too low and the 3 recombinations 0.28 eV (22%) too high. In rev-vdW-DF2, 29 differences between them of over 0.2 eV (0.87 on average) were 58% off, and 86% had the right sign. So rev-vdW-DF2 missed our pass mark (0.2 eV and 25%, with differences under 50% off and 85% right in sign). RPBE met it. Trends between faces are barely tested. No measured case had a halogen, a precursor or a large ligand, or was on Mo or a silicide.", "In all 26 whole reactions that were checked against tabulated enthalpies (of metal halides, carbonyls and RuO₄), all four methods put the way from the gaseous precursor to the film too far uphill, by a mean 1.6 to 1.9 eV a molecule (47% to 57% of the mean size). Their spread doesn't show this error, and how it's shared among the steps is unknown.", "That check is of clean faces. Among spectators only two values were checked, water's binding among O on Ru and CO's barrier to burning among O on Rh (with 0.44 of a layer, against the measured 0.5), and the mean absolute error was 0.18 eV (20% of the mean size) in rev-vdW-DF2, 0.33 (37%) in r²SCAN+rVV10, 0.18 (21%) in optB88-vdW and 0.27 (30%) in RPBE. These are too few for a pass.", "A lower arrangement may exist. A fragment that is no step's reactant has seldom had such a start.", "Of 161 random states and tops on covered faces, a search twice as long from another seed found one lower by over 0.1 eV for 29 (18%), by 1.12 eV at most, and only a higher one for 25. It found one for 1 of the 2 that had none.", "In 14 random cases with no spin in the narrower cells, VASP's r²SCAN+rVV10 gave the saddles' heights over their two ends within 0.008 eV of this program's on average (1.0% of their mean size), and 0.04 eV at worst."], "outcome": "The top is a saddle that was converged on DFT's forces, with a negative curvature along its mode. DFT relaxations from its two sides gave the structures before and after it. Those could stop at 0.05 eV/Å, so either may be a shelf and no true minimum.", "top_above_the_reactants_eV": {"covered": {"rev-vdW-DF2": -0.03, "r²SCAN+rVV10": -0.04, "optB88-vdW": -0.01, "RPBE": 0.05, "range": "0.09 eV, of values near zero (0.03 eV without RPBE)"}, "clean": {"rev-vdW-DF2": 0.03, "r²SCAN+rVV10": 0.0, "optB88-vdW": 0.03, "RPBE": 0.03}}, "top_above_the_free_molecule_eV": {"covered": {"rev-vdW-DF2": -3.01, "r²SCAN+rVV10": -3.3, "optB88-vdW": -2.99, "RPBE": -1.08, "range": "2.22 eV, 86% of their mean size (0.31 eV without RPBE)", "signs": "agree"}, "clean": {"rev-vdW-DF2": -3.05, "r²SCAN+rVV10": -3.14, "optB88-vdW": -3.07, "RPBE": -1.94}}, "rise_of_the_top_from_the_clean_face_eV": {"rev-vdW-DF2": 0.04, "r²SCAN+rVV10": -0.16, "optB88-vdW": 0.08, "RPBE": 0.85, "range": "1.01 eV, 358% of their mean size (0.24 eV without RPBE)", "signs": "differ"}, "entrance": "PET-MAD pressed the molecule through the layer onto the slab and lifted it off in several ways, and DFT relaxed only the highest point of the lowest one or two, with the height of its centre held and springs that keep its bonds from stretching far, which can raise it. A point whose layer then moved by over 0.8 Å is passed over, so the easiest way in may be lower. It lay 5.7 Å from the slab, and at -0.22 eV against the free molecule in rev-vdW-DF2. So no clear barrier over the gas was seen, but the potential may hide one further in. The layer moved by up to 0.4 Å in that relaxation, so a point further in may lie higher.", "rates": {"about": "By transition-state theory, at kT/h over the highest in free energy of the top and the two sides, with no tunnelling, diffusion or count of equivalent paths. Where two fragments meet, a constant is per site, and is to be multiplied by both coverages. The adsorbate's atoms vibrate harmonically on a rigid slab, with imaginary modes and those under 50 cm⁻¹ raised to that, which understates the entropy of what is loosely bound. They leave out the layer's own vibrations and the entropy of its arrangements. The products apart have no energy here, so no rise to them is counted.", "°C": [200, 300, 400], "forward": {"rev-vdW-DF2_zero_point_change_to_the_top_eV": -0.02, "rev-vdW-DF2_prefactor_over_the_top_at_300_°C_per_s": "2.6e+12", "log10_rate_constant_per_s": {"rev-vdW-DF2": [12.9, 12.8, 12.8], "r²SCAN+rVV10": [13.0, 12.9, 12.9], "optB88-vdW": [12.7, 12.7, 12.7], "RPBE": [12.1, 12.2, 12.2], "range": [0.9, 0.7, 0.7], "range_without_RPBE": [0.3, 0.2, 0.2]}}, "from_the_gas": {"about": "Of an ideal gas that is trapped at every collision, and then either leaves or takes this step, on 15 sites a nm². It assumes a free way to where the path begins, which may be a ready hole in the layer, so the real chance may be orders of magnitude lower.", "collisions_per_site_and_s_at_10_Pa": [5500.0, 5000.0, 4600.0], "log10_chance_per_collision_if_the_way_in_is_free": {"rev-vdW-DF2": [0.0, 0.0, 0.0], "r²SCAN+rVV10": [0.0, 0.0, 0.0], "optB88-vdW": [0.0, 0.0, 0.0], "RPBE": [0.0, 0.0, 0.0], "range": [0.0, 0.0, 0.0], "range_without_RPBE": [0.0, 0.0, 0.0]}}}, "in_rev-vdW-DF2": {"apart": {"Ru(CO)4*": "Ru to 3 Al; C to 3 Al and 1 Ru; O to 1 Al"}, "along_the_path": {"before": {"eV_against_the_top_on_the_structures_mesh": -0.02, "parting_Ru1–C4_Å": 2.35, "bonded": "Ru to 4 Al and 1 Ru; C to 3 Al and 1 Ru; O to 1 Al"}, "top": {"eV_against_the_top_on_the_structures_mesh": 0.0, "parting_Ru1–C4_Å": 2.64, "bonded": "Ru to 4 Al and 1 Ru; C to 3 Al and 1 Ru; O to 1 Al"}, "after": {"eV_against_the_top_on_the_structures_mesh": -0.32, "parting_Ru1–C4_Å": 3.42, "bonded": "Ru to 4 Al and 1 Ru; C to 3 Al and 1 Ru"}}, "at_the_top": {"bonds_to_the_slab_Å": {"Ru1–Al(s)": [2.61, 2.62, 2.88, 2.89], "Ru1–Ru(s)": [3.08], "C4–Ru(s)": [1.96], "C4–Al(s)": [2.17, 2.3, 2.47], "O5–Al(s)": [1.97]}, "own_bonds_Å": {"Ru1–C2": 1.91, "C2–O3": 1.16, "C4–O5": 1.29, "Ru1–C6": 1.91, "C6–O7": 1.16, "Ru1–C8": 1.91, "C8–O9": 1.17}, "bader_charge_e": -2.53, "bader_charges_e": {"Ru1": -0.24, "C2": 0.84, "O3": -1.12, "C4": -0.07, "O5": -1.26, "C6": 0.84, "O7": -1.12, "C8": 0.73, "O9": -1.13}, "work_function_eV": {"the_layer_alone": 3.64, "with_it": 4.44}, "wavenumbers_cm-1": "37i 52 67 73 82 96 108 121 148 191 239 324 337 357 375 403 449 459 472 488 498 509 545 1243 1901 1933 1965", "to_the_nearest_spectators_Å": ["O7–H(l) 2.48", "O3–H(l) 2.56"], "structure_Å": "Ru1 0.00 0.00 1.50; C2 -0.57 -1.55 2.46; O3 -0.82 -2.44 3.15; C4 1.88 -1.59 0.56; O5 2.31 -2.46 1.41; C6 1.51 0.39 2.60; O7 2.33 0.52 3.42; C8 -1.19 1.29 2.25; O9 -1.89 1.98 2.88; Ru(s) -0.21 0.19 -1.57; Al(s) -0.60 2.23 -0.24; Al(s) -2.28 -0.22 -0.25; Al(s) -0.10 -1.94 -0.26; Al(s) 1.85 0.76 -0.17; Ru(s) 2.20 -1.46 -1.38; Al(s) 2.74 -3.61 -0.14; H(l) 3.79 2.26 2.44; H(l) -3.30 -2.59 2.52"}}, "notes": ["Where a top lies below the reactants or the products, the barrier is only the rise to the higher of those."], "doubts": ["Some of these results are doubtful; see the notes after them."], "notes_on_the_results": {"doubts": ["In rev-vdW-DF2 1 of 5 starts of Ru(CO)4* didn't stay as they were. The lowest of those became Ru(CO)3* + CO*, 0.05 eV above the given state, which may be short-lived.", "On PET-MAD 9 of 56 starts of Ru(CO)4* broke up, so it may split where it reaches the slab, as most of those starts put it in a ready hole in the layer. Its state is only the lowest that stayed whole.", "On PET-MAD 12 of 112 starts of Ru(CO)4* on the clean face broke up, so it may split as it lands. Its state is only the lowest that stayed whole."]}, "run_times": ["a search for a fragment's layers with the learned potential PET-MAD (201 atoms): 7,344 s on 16 vCPUs (AMD EPYC).", "anneals by molecular dynamics, and relaxations with a learned potential, and not DFT (110 atoms): 83 s on one shared H100.", "relaxations with a learned potential, and not DFT (110 atoms): 3 s on one shared H100.", "rev-vdW-DF2 relaxation of a slab in our DFT code, 5 runs (110 atoms): 69 to 286 s each on 16 vCPUs (AMD EPYC).", "rev-vdW-DF2 single point on a slab in our DFT code, with a search for lower electronic states, 3 runs (110 to 119 atoms): 25 to 349 s each on 16 vCPUs (AMD EPYC).", "a search for a fragment's poses with the learned potential PET-MAD (93 atoms): 1,359 s on 16 vCPUs (AMD EPYC).", "a search for a step's saddles with the learned potential PET-MAD, 2 runs (93 to 119 atoms): 1,143 to 1,218 s each on 16 vCPUs (AMD EPYC, Intel Xeon).", "a search for a fragment's poses among spectators with the learned potential PET-MAD (119 atoms): 1,001 s on 16 vCPUs (AMD EPYC).", "rev-vdW-DF2 search for a saddle and its ends in our DFT code, with the learned potential PET-MAD choosing the steps (119 atoms): 999 s on 16 vCPUs (AMD EPYC).", "r²SCAN+rVV10 single point on a slab in our DFT code, with a search for lower electronic states, 2 runs (110 to 119 atoms): 188 to 341 s each on 16 vCPUs (AMD EPYC, Intel Xeon).", "optB88-vdW single point on a slab in our DFT code, with a search for lower electronic states, 2 runs (110 to 119 atoms): 72 to 81 s each on 16 vCPUs (AMD EPYC).", "RPBE single point on a slab in our DFT code, with a search for lower electronic states, 2 runs (110 to 119 atoms): 44 to 73 s each on 16 vCPUs (AMD EPYC, Intel Xeon).", "rev-vdW-DF2 force constants of an adsorbate by finite differences in our DFT code, 2 runs (119 atoms): 306 to 571 s each on 16 vCPUs (AMD EPYC)."]}